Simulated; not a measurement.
{"formula": "NdFeO3", "space_group": "Pnma", "property": "relaxed structure and ground state", "method": {"name": "PBE", "program": "VASP 6.6.1", "in_general": "The crystal is relaxed with density functional theory in VASP, a plane-wave PAW code, using PBE, a GGA functional, with spin. DFT starts from a learned potential's guess (PET-MAD or PET-OMat) where that lies near the starting structure, and from the starting structure too where the guess goes far. A few collinear magnetic orders are tried wherever a moment survives, and the relaxation keeps the starting symmetry unless such an order lowers it. All this is at 0 K, for perfectly ordered crystals, without zero-point energy, spin–orbit coupling, a Hubbard U or long-range dispersion forces. VASP gives the energies, forces and stresses, and our own optimiser moves the atoms and the cell, with the stress corrected for the finite cutoff.", "caveats": ["Holding 4f in the core can leave false steps in formation energy against La and Lu, which keep it in the valence. We haven't measured them in PBE. A frozen 4f shell overstates the lanthanides' contraction. In our r²SCAN tests against measured cells, insulators' volumes were typically 2% too large with Pr or Nd and 1 to 2% too small with Dy to Tm, against 0.5% too large with Y, La or Lu.", "Our PAW files hold the 4f electrons of Nd in the core, as those of a trivalent ion, so its 4f moments and levels are left out unless a method treats that shell by name."]}, "notes": ["Nd is calculated as trivalent, with its 4f electrons held in the core, so their moment and levels are left out.", "Holding 4f in the core can leave false steps in formation energy against La and Lu, which keep it in the valence. We haven't measured them in PBE. A frozen 4f shell overstates the lanthanides' contraction. In our r²SCAN tests against measured cells, insulators' volumes were typically 2% too large with Pr or Nd and 1 to 2% too small with Dy to Tm, against 0.5% too large with Y, La or Lu."], "values": {"volume_Å3_per_atom": 12.11, "density_g_per_cm3": 6.8, "formation_energy_eV_per_atom": -2.352, "band_gap_eV": 0.63, "least_direct_gap_eV": 0.63, "magnetic_order_without_4f_moments": "antiferromagnetic", "net_spin_moment_without_4f_moments_μB_per_formula_unit": 0.0, "largest_atomic_spin_moment_without_4f_moments_μB": 3.56}, "structure": {"cell": {"a": 5.695, "b": 7.795, "c": 5.455}, "sites": [["Nd", "4c", 0.0595, 0.25, 0.4852], ["Fe", "4a", 0, 0, 0], ["O", "4c", 0.4736, 0.25, 0.5912], ["O", "8d", 0.2026, 0.5482, 0.7039]], "relaxed_in": "PBE", "starting_structure": "a measured one from the Crystallography Open Database", "before_relaxation": {"space_group": "Pnma", "cell": {"a": 5.589, "b": 7.762, "c": 5.449}, "sites": [["Nd", "4c", 0.0491, 0.25, 0.4891], ["Fe", "4a", 0, 0, 0], ["O", "4c", 0.476, 0.25, 0.5866], ["O", "8d", 0.2051, 0.5459, 0.7045]]}}, "measured": ["Measured at 293 K: a = 5.589 Å, b = 7.762 Å and c = 5.449 Å (Streltsov and Ishizawa, Acta Crystallographica B, 1999; COD 2003124). The relaxed volume is 2.4% larger. In the measured cell, the relaxed fractional coordinates put every atom within 0.07 Å of its measured place."], "notes_on_the_results": {"notes": ["Relaxed NdFeO₃: space group Pnma, 20 atoms in the primitive cell, 12.11 Å³ per atom, 6.80 g/cm³", "Neighbours: Nd has 8 O at 2.36 to 2.74 Å [1 more O at 3.18 Å]. Fe has 6 O (4 at 2.02 and 2 at 2.06 Å) [FeO₆ octahedron]. O1 has 2 Fe at 2.02 Å (150° apart) and 2 Nd at 2.36 and 2.43 Å. O2 has 2 Fe at 2.02 and 2.06 Å (150° apart) and 3 Nd (1 at 2.40, 1 at 2.58 and 1 at 2.74 Å). The shortest Nd–Fe distance is 3.18 Å, Nd–Nd 3.83 Å and Fe–Fe 3.90 Å.", "Formation energy: −2.352 eV per atom, from double hcp Nd (space group P6_3/mmc), ferromagnetic bcc Fe (space group Im-3m) and O₂ molecules.", "Magnetism: antiferromagnetic, with no net moment. Spins are opposed in all of the Fe–Fe pairs at 3.90 Å and in all at 3.94 Å. The spins form alternating (110) layers, 2.3 Å apart. The pairs that O bridges at over 140° are Fe–O–Fe at 3.90 Å (150°) and 3.94 Å (150°), all opposed. The moments within atomic spheres, whose radii are about 0.4 of each atom's shortest bond and so grow with it, are Fe ±3.56 μB. Nd's 4f moment is left out, since its 4f electrons are held in the core.", "This is the lowest state found from 30 collinear starts. On one structure close to the final one, rougher runs with fewer k-points give the states these energies in meV per Fe, by the share of Fe–Fe pairs that are opposed: this order (all at 3.90 Å and all at 3.94 Å), −210; none at 3.90 Å and all at 3.94 Å, −112; half at 3.90 Å and half at 3.94 Å, −56; none at 3.90 Å and half at 3.94 Å, −44; parallel, 0. With each relaxed and with the full k-points, this state lies 163 meV per Fe below parallel spins. The list leaves out further states, from −38 up. In the list, the states at −112, −44 and 0 are metals.", "Band gap (PBE): 0.63 eV, direct, at the zone-boundary point k = (0, 0.5, 0.5). Here k is in the reciprocal axes of the conventional cell."]}, "run_times": {"this_calculation": ["The learned potential PET-OMat, first guess at the structure, which DFT may not use (20 atoms): 13 s on 4 vCPUs (AMD EPYC).", "VASP, PBE single point, 38 runs: from 60 s (20 atoms, 24 k-points, spin-polarised, light settings) to 12 min (40 atoms, 32 k-points, spin-polarised, light settings) on 32 vCPUs, summing to 3.2 h.", "The learned potential PET-OMat, finite-difference Hessian to precondition DFT's relaxation, 3 runs (20 atoms): 11 to 13 s each on 4 vCPUs (AMD EPYC), summing to 35 s.", "VASP, PBE relaxation, 3 runs (20 atoms, spin-polarised): from 9.8 min (54 k-points, 5 steps) to 14 min (90 k-points, 8 steps) on 32 vCPUs, summing to 35 min.", "VASP, PBE single point with band energies (20 atoms, 90 k-points, bands at 186 k-points, spin-polarised): 20 min on 32 vCPUs (Intel Xeon).", "Together these used 132 vCPU-hours."]}}